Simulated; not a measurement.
{"material": "P6/mmm VB₂(10-11) on I4/mmm ZrH₂(101)", "family": "joints between two conductors", "design": {"substrate": "ZrH2", "film": "VB2", "fit": 1}, "method": "One abrupt interface between two stoichiometric slabs in vacuum, at 0 K, with the film strained to the substrate. Indices are on the axes of each space group's standard setting. Each crystal was relaxed beforehand in r²SCAN+rVV10 in VASP. The learned potential PET-MAD ranked its faces and endings, and with D3 chose the arrangement, and but for magnetic metals and some other magnets set the film's thinning and inner displacements and each slab's far face, which DFT holds as they are. r²SCAN+rVV10 in our DFT code (PAW, 480 eV, dipole correction) relaxed up to 6 Å on each side of the interface, and the same atoms of each slab alone, for up to three pairs of endings. The values are those of the pair with the highest work of separation less the cost of its two cuts, which is the potential's less what the bare slabs gain in DFT.", "check_against_measurements": {"summary": "The works were compared with published values for 30 pairs. The 6 pairs of solid elements, whose values rest on estimated surface energies, were 0.27 J/m² off (root mean square), but the 24 of a metal on a carbide, nitride or boride, mostly measured as liquid drops and then raised by 28% (the median by which the solid metals' calculated surface energies exceed their liquids' measured surface tensions), were 1.3 J/m² too high on average, and their differences hardly beat predicting none (1.15 against 1.26 J/m²). The work functions of 41 faces, nearly all of elements, were 0.31 eV off, and 0.11 eV too low on average. Works between other compounds, and the distance, are unchecked. About a fifth of the library was added after this comparison: most of its magnets, ordered alloys and semimetals, every crystal of over 24 atoms, and those with Pr, Nd or a noble gas.", "properties": {"work of separation": {"bar": "missed, with an error in a change of 1.18 J/m², against a bar of 0.45 and 1.44 for predicting no change", "least_change_taken_as_resolved": "1.45 J/m²"}, "contact potential": {"bar": "missed, with an error in a change of 0.41 eV, against a bar of 0.30 and 0.82 for predicting no change", "least_change_taken_as_resolved": "0.45 eV"}}}, "warnings": ["Nothing tests how far the two crystals would react in time, or whether this interface could be grown. Other faces, endings or oxygen contents can give very different values."], "substrate": {"formula": "ZrH2", "space_group": "I4/mmm", "lattice_lengths_A": [3.508, 3.508, 4.443], "face": "(101)", "cells_in_the_ending": 1, "outer_planes_before_relaxing": "H, Zr at 0.7 Å, H at 1.4 Å, H at 2.8 Å", "on_the_relaxed_bare_face": "each element's outermost atom lies at a depth of 0.0 Å for H and 0.9 Å for Zr", "bare_work_function_eV": 3.81}, "film": {"formula": "VB2", "space_group": "P6/mmm", "lattice_lengths_A": [2.986, 2.986, 3.008], "face": "(10-11)", "cells_in_the_ending": 1, "outer_planes_before_relaxing": "B, V at 0.3 Å, B at 0.7 Å, B at 2.0 Å", "on_the_relaxed_bare_face": "each element's outermost atom lies at a depth of 0.0 Å for B and 0.4 Å for V", "note": "The lattice lengths are the unstrained crystal's, and the bare levels the strained film's.", "bare_work_function_eV": 4.73}, "fit": "5 cells of VB₂(10-11) on 6 of ZrH₂(101), with [1-10-1] along [1-3-1], in 59.6 Å² and 162 atoms; the film is strained by +1.3% and −0.7% in the plane and +0.1% along its normal", "values": {"work_of_separation_J_per_m2": 3.02, "shortest_distance_across_A": 1.85, "contact_potential_eV": 0.92}, "standard_errors": {}, "definitions": {"work_of_separation_J_per_m2": "The energy to part the interface into two relaxed slabs, with the film still strained.", "shortest_distance_across_A": "The shortest distance between an atom of the substrate and one of the film.", "contact_potential_eV": "The film's work function less the substrate's, on the bare faces that join."}, "search": ["the learned potential PET-MAD, with D3's dispersion, relaxed 32 placings, and has a work of separation of 3.36 J/m² for this one", "ZrH₂ ends, before relaxing and in one cell of its face, in H, Zr at 0.7 Å, H at 1.4 Å, H at 2.8 Å", "VB₂ ends, before relaxing and in one cell of its face, in B, V at 0.3 Å, B at 0.7 Å, B at 2.0 Å"], "other_endings": [], "bonding": "shortest distance across 1.85 Å (V–H, the film's atom first); contacts within 1.17 times their covalent radii and 0.7 Å of both atoms' shortest: V–H 6.7 per nm² at 1.85–1.97 Å, B–Zr 23.5 per nm² at 2.39–2.92 Å, V–Zr 1.7 per nm² at 2.90 Å", "structure": {"cell_A": [[0.365, 5.964, 0.0], [-9.99, 0.0, 0.0], [0.0, 0.0, 35.84]], "symbols": "H Zr H H Zr H H Zr H H Zr H H Zr H H Zr H H Zr H H Zr H H Zr H H Zr H H Zr H H Zr H H Zr H H Zr H H Zr H H Zr H H Zr H H Zr H H Zr H H Zr H H Zr H H Zr H H Zr H H Zr H B V B B V B B V B B V B B V B B V B B V B B V B B V B B V B B V B B V B B V B B V B B V B B V B B V B B V B B V B B V B B V B B V B B V B B V B B V B B V B B V B B V B B V B B V B", "substrate_atoms": 72, "positions_from_the_learned_potential_A": [[-5.73, 1.49, 7.09], [-7.36, 2.5, 7.96], [-4.23, 0.55, 8.62], [-7.59, 2.63, 9.99], [-4.45, 0.69, 10.74], [-6.11, 1.72, 11.43], [-4.61, 0.81, 12.8], [-6.24, 1.83, 13.53], [-7.88, 2.81, 14.28], [-6.18, 1.96, 15.58], [-6.31, 0.07, 16.45], [-4.53, 1.2, 16.9], [-7.21, 4.47, 7.09], [-8.85, 5.48, 7.96], [-5.71, 3.53, 8.62], [-9.07, 5.62, 9.99], [-5.93, 3.67, 10.74], [-7.6, 4.7, 11.43], [-6.08, 3.76, 12.82], [-7.71, 4.77, 13.55], [-9.37, 5.76, 14.28], [-7.71, 4.77, 15.63], [-7.87, 2.78, 16.45], [-6.21, 4.02, 16.94], [-2.4, 1.49, 7.09], [-4.03, 2.5, 7.96], [-0.9, 0.55, 8.62], [-4.26, 2.63, 9.99], [-1.12, 0.69, 10.74], [-2.78, 1.72, 11.43], [-1.25, 0.78, 12.82], [-2.95, 1.84, 13.44], [-4.56, 2.9, 14.24], [-3.06, 1.91, 15.49], [-2.78, 5.92, 16.16], [-1.37, 0.75, 16.2], [-3.88, 4.47, 7.09], [-5.52, 5.48, 7.96], [-2.38, 3.53, 8.62], [-5.74, 5.62, 9.99], [-2.6, 3.67, 10.74], [-4.27, 4.7, 11.43], [-2.75, 3.79, 12.8], [-4.44, 4.82, 13.47], [-6.05, 5.84, 14.27], [-4.48, 4.98, 15.49], [-4.51, 3.11, 16.4], [-2.82, 3.95, 16.15], [-9.06, 1.49, 7.09], [-0.7, 2.5, 7.96], [-7.56, 0.55, 8.62], [-0.93, 2.63, 9.99], [-7.78, 0.69, 10.74], [-9.44, 1.72, 11.43], [-7.9, 0.76, 12.84], [-9.54, 1.76, 13.53], [-1.22, 2.8, 14.14], [-9.56, 1.68, 15.6], [-9.46, 5.53, 16.44], [-8.19, 0.71, 16.96], [-0.55, 4.47, 7.09], [-2.19, 5.48, 7.96], [-9.04, 3.53, 8.62], [-2.41, 5.62, 9.99], [-9.26, 3.67, 10.74], [-0.94, 4.7, 11.43], [-9.37, 3.73, 12.83], [-1.04, 4.77, 13.45], [-2.69, 5.8, 14.1], [-1.12, 4.7, 15.51], [-1.31, 2.69, 16.19], [-9.7, 3.48, 16.98], [-3.18, 2.38, 28.75], [-1.33, 3.8, 28.33], [-3.61, 3.96, 28.33], [-2.77, 4.6, 26.83], [-3.19, 2.38, 26.46], [-1.4, 3.74, 26.17], [-4.58, 3.22, 24.86], [-2.79, 4.58, 24.54], [-3.22, 2.36, 24.21], [-2.33, 3.04, 22.9], [-4.6, 3.21, 22.59], [-2.82, 4.56, 22.26], [-4.14, 1.65, 20.96], [-2.35, 3.01, 20.63], [-4.63, 3.18, 20.3], [-3.78, 3.82, 18.9], [-4.18, 1.57, 18.77], [-2.4, 3.01, 18.36], [-9.1, 3.58, 28.75], [-7.25, 4.99, 28.33], [-9.53, 5.15, 28.33], [-8.69, 5.79, 26.83], [-9.11, 3.58, 26.46], [-7.32, 4.94, 26.17], [-0.51, 4.42, 24.86], [-8.72, 5.77, 24.54], [-9.14, 3.56, 24.21], [-8.25, 4.23, 22.9], [-0.54, 4.4, 22.59], [-8.73, 5.76, 22.27], [-0.07, 2.87, 20.97], [-8.26, 4.24, 20.65], [-0.55, 4.4, 20.32], [-9.67, 5.1, 18.96], [-0.09, 2.89, 18.79], [-8.27, 4.28, 18.39], [-5.04, 4.77, 28.75], [-3.55, 0.22, 28.33], [-5.83, 0.38, 28.33], [-4.99, 1.02, 26.83], [-5.04, 4.77, 26.46], [-3.61, 0.17, 26.17], [-6.43, 5.61, 24.86], [-5.01, 1.0, 24.54], [-5.07, 4.75, 24.21], [-4.18, 5.43, 22.9], [-6.45, 5.6, 22.59], [-5.03, 0.98, 22.26], [-5.99, 4.05, 20.98], [-4.2, 5.4, 20.62], [-6.47, 5.59, 20.31], [-5.97, 0.26, 18.91], [-6.05, 4.03, 18.8], [-4.23, 5.32, 18.23], [-0.97, 5.96, 28.75], [-9.47, 1.41, 28.33], [-1.76, 1.57, 28.33], [-0.92, 2.21, 26.83], [-0.97, 5.96, 26.46], [-9.54, 1.36, 26.17], [-2.73, 0.84, 24.86], [-0.94, 2.19, 24.54], [-1.0, 5.94, 24.21], [-0.47, 0.65, 22.9], [-2.75, 0.82, 22.59], [-0.97, 2.18, 22.26], [-1.93, 5.24, 20.95], [-0.49, 0.65, 20.65], [-2.77, 0.8, 20.29], [-1.92, 1.47, 18.85], [-1.92, 5.19, 18.78], [-0.5, 0.69, 18.44], [-7.25, 1.19, 28.75], [-5.4, 2.6, 28.33], [-7.68, 2.77, 28.33], [-6.84, 3.4, 26.83], [-7.26, 1.19, 26.46], [-5.47, 2.55, 26.17], [-8.65, 2.03, 24.86], [-6.86, 3.39, 24.54], [-7.29, 1.17, 24.21], [-6.4, 1.85, 22.9], [-8.67, 2.02, 22.6], [-6.88, 3.37, 22.26], [-8.2, 0.49, 20.98], [-6.41, 1.84, 20.63], [-8.69, 2.02, 20.32], [-7.82, 2.7, 18.94], [-8.24, 0.51, 18.8], [-6.43, 1.84, 18.31]], "relaxed_positions_A": [[-5.73, 1.49, 7.09], [-7.36, 2.5, 7.96], [-4.23, 0.55, 8.62], [-7.59, 2.63, 9.99], [-4.45, 0.69, 10.74], [-6.11, 1.72, 11.43], [-4.64, 0.83, 12.8], [-6.28, 1.85, 13.56], [-7.92, 2.83, 14.31], [-6.24, 1.99, 15.62], [-6.36, 0.08, 16.49], [-4.58, 1.23, 16.92], [-7.21, 4.47, 7.09], [-8.85, 5.48, 7.96], [-5.71, 3.53, 8.62], [-9.07, 5.62, 9.99], [-5.93, 3.67, 10.74], [-7.6, 4.7, 11.43], [-6.1, 3.78, 12.82], [-7.74, 4.8, 13.58], [-9.4, 5.79, 14.28], [-7.74, 4.79, 15.66], [-7.94, 2.78, 16.5], [-6.25, 4.03, 16.99], [-2.4, 1.49, 7.09], [-4.03, 2.5, 7.96], [-0.9, 0.55, 8.62], [-4.26, 2.63, 9.99], [-1.12, 0.69, 10.74], [-2.78, 1.72, 11.43], [-1.27, 0.81, 12.81], [-2.99, 1.88, 13.43], [-4.59, 2.91, 14.23], [-3.09, 1.95, 15.48], [-2.82, 5.98, 16.19], [-1.44, 0.85, 16.41], [-3.88, 4.47, 7.09], [-5.52, 5.48, 7.96], [-2.38, 3.53, 8.62], [-5.74, 5.62, 9.99], [-2.6, 3.67, 10.74], [-4.27, 4.7, 11.43], [-2.78, 3.82, 12.8], [-4.48, 4.85, 13.48], [-6.09, 5.86, 14.29], [-4.51, 5.02, 15.51], [-4.56, 3.13, 16.4], [-2.87, 4.03, 16.25], [-9.06, 1.49, 7.09], [-0.7, 2.5, 7.96], [-7.56, 0.55, 8.62], [-0.93, 2.63, 9.99], [-7.78, 0.69, 10.74], [-9.44, 1.72, 11.43], [-7.91, 0.77, 12.83], [-9.57, 1.79, 13.54], [-1.25, 2.83, 14.08], [-9.61, 1.72, 15.61], [-9.51, 5.56, 16.48], [-8.24, 0.69, 17.02], [-0.55, 4.47, 7.09], [-2.19, 5.48, 7.96], [-9.04, 3.53, 8.62], [-2.41, 5.62, 9.99], [-9.26, 3.67, 10.74], [-0.94, 4.7, 11.43], [-9.39, 3.75, 12.82], [-1.08, 4.82, 13.46], [-2.73, 5.85, 14.11], [-1.18, 4.8, 15.51], [-1.36, 2.82, 16.14], [-9.76, 3.51, 17.0], [-3.22, 2.37, 28.82], [-1.37, 3.78, 28.41], [-3.65, 3.94, 28.41], [-2.81, 4.58, 26.91], [-3.23, 2.37, 26.53], [-1.44, 3.73, 26.25], [-4.62, 3.21, 24.93], [-2.84, 4.56, 24.61], [-3.26, 2.35, 24.29], [-2.37, 3.02, 22.98], [-4.64, 3.19, 22.65], [-2.86, 4.55, 22.32], [-4.18, 1.65, 21.02], [-2.39, 3.01, 20.68], [-4.66, 3.18, 20.34], [-3.81, 3.82, 18.94], [-4.21, 1.58, 18.82], [-2.42, 2.99, 18.39], [-9.15, 3.56, 28.82], [-7.29, 4.97, 28.41], [-9.57, 5.14, 28.41], [-8.73, 5.77, 26.91], [-9.15, 3.56, 26.53], [-7.36, 4.92, 26.25], [-0.55, 4.4, 24.93], [-8.76, 5.76, 24.61], [-9.18, 3.54, 24.29], [-8.29, 4.22, 22.98], [-0.57, 4.38, 22.67], [-8.77, 5.75, 22.33], [-0.11, 2.86, 21.03], [-8.29, 4.23, 20.7], [-0.58, 4.39, 20.38], [-9.7, 5.1, 19.01], [-0.15, 2.87, 18.83], [-8.31, 4.28, 18.42], [-5.08, 4.75, 28.82], [-3.59, 0.2, 28.41], [-5.87, 0.37, 28.41], [-5.03, 1.0, 26.91], [-5.08, 4.75, 26.53], [-3.66, 0.15, 26.25], [-6.47, 5.59, 24.93], [-5.05, 0.99, 24.61], [-5.11, 4.73, 24.29], [-4.22, 5.41, 22.98], [-6.49, 5.58, 22.66], [-5.07, 0.97, 22.32], [-6.02, 4.05, 21.03], [-4.23, 5.39, 20.67], [-6.5, 5.58, 20.36], [-6.01, 0.26, 18.95], [-6.08, 4.02, 18.84], [-4.26, 5.33, 18.27], [-1.01, 5.95, 28.82], [-9.51, 1.39, 28.41], [-1.8, 1.56, 28.41], [-0.96, 2.2, 26.91], [-1.02, 5.94, 26.53], [-9.58, 1.34, 26.25], [-2.77, 0.82, 24.93], [-0.98, 2.18, 24.61], [-1.04, 5.93, 24.29], [-0.52, 0.64, 22.98], [-2.79, 0.81, 22.66], [-1.0, 2.17, 22.33], [-1.96, 5.23, 21.02], [-0.52, 0.63, 20.72], [-2.81, 0.79, 20.36], [-1.95, 1.46, 18.95], [-1.96, 5.19, 18.84], [-0.53, 0.69, 18.51], [-7.29, 1.18, 28.82], [-5.44, 2.59, 28.41], [-7.72, 2.75, 28.41], [-6.88, 3.39, 26.91], [-7.3, 1.17, 26.53], [-5.51, 2.54, 26.25], [-8.69, 2.02, 24.93], [-6.91, 3.37, 24.61], [-7.33, 1.16, 24.29], [-6.44, 1.83, 22.98], [-8.71, 2.01, 22.66], [-6.92, 3.36, 22.33], [-8.23, 0.48, 21.04], [-6.44, 1.83, 20.68], [-8.73, 2.02, 20.37], [-7.86, 2.7, 18.98], [-8.28, 0.51, 18.86], [-6.48, 1.83, 18.35]], "largest_force_eV_per_A": 0.058}, "run_times": ["structure search with the learned potential PET-MAD and D3 (162 atoms): 201 s on 16 vCPUs (AMD EPYC).", "r²SCAN+rVV10 relaxation of a slab in our DFT code, 3 runs (72 to 162 atoms): 74 to 326 s each on 16 vCPUs (Intel Xeon).", "r²SCAN+rVV10 single point of a slab in our DFT code, 3 runs (72 to 162 atoms): 70 to 181 s each on 16 vCPUs (AMD EPYC, Intel Xeon)."]}